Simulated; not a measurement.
{"formula": "Sc3NiIr", "space_group": "Pmmn", "property": "optical response and colour of a metal", "method": {"name": "r²SCAN", "program": "dft", "known_error": "In our tests on 21 metals, its reflectance near 633 nm missed the measured one by 4 percentage points in the median, but by 19 to 28 in copper, TiN and AuAl₂, and in an earlier test by 38 in VN."}, "notes": ["The spectrum is that of independent particles, without local fields or spin–orbit coupling. The free electrons' damping isn't calculated, but taken as 0.1 eV. The transitions between bands are smeared by 0.1 eV, and their lifetimes, which would smooth peaks and dips, are left out.", "A reflectance is a flat surface's at normal incidence, and the colour is that of its mirror reflection in daylight. They and ε are means over polarisations. The film is free-standing and has that mean ε, and the sunlight is AM1.5G. The sphere is far smaller than the wavelength, and a value for a range is a mean over photon energy. The dip is the lowest clear local minimum from 390 to 750 nm, and its place is only rough.", "The lowest plasmon is taken as the first energy at which ε₁ rises through zero with an ε₂ under 2, or under 5 if that zero is sharp. The strongest peak of energy loss can lie far higher. Over 8 eV ε₁ often grazes zero, so the plasmon can be many eV wide, and another zero could have counted. Its energy hasn't been tested against measurement."], "structure": {"origin_choice": 2, "cell": {"a": 4.281, "b": 7.735, "c": 5.56}, "sites": [["Sc", "2a", 0.25, 0.25, 0.2492], ["Sc", "4e", 0.25, 0.0463, 0.7443], ["Ni", "2b", 0.25, 0.75, 0.0174], ["Ir", "2b", 0.25, 0.75, 0.4584]], "relaxed_in": "r²SCAN", "starting_structure": "a calculated one from the Alexandria database"}, "values": {"unscreened_plasma_energy_of_free_electrons_eV": 3.21, "least_unscreened_plasma_energy_over_polarisations_eV": 2.62, "polarisation_of_plasmon_and_onset": "along a", "lowest_plasmon_eV": 13.61, "interband_onset_eV": null, "reflectance_percent": {"450 nm": 46, "550 nm": 51, "633 nm": 51, "650 nm": 51}, "permittivity_at_633_nm": {"ε1": 2.0, "ε2": 19}, "dip_in_reflectance": {"wavelength_nm": 420, "reflectance_percent": 44}, "interband_ε2": {"0.5 eV": 56, "0.75 eV": 31, "1 eV": 26, "1.25 eV": 25, "1.5 eV": 24, "2 eV": 19, "3 eV": 13, "5 eV": 8.9}, "colour_CIELAB": {"L*": 76, "a*": -2, "b*": 4, "C*": 5}, "sunlight_absorbed_by_an_opaque_piece_percent": 46, "daylight_through_a_10_nm_film_percent": 25, "width_of_hyperbolic_range_eV": 0.0, "absorption_of_a_small_sphere_in_water_um2_per_um3": {"400 to 700 nm": 15, "700 to 1350 nm": 5.9}, "mean_interband_ε2_from_800_to_2500_nm": 29}, "ground_state": {"method": "r²SCAN", "program": "dft", "energy_above_hull_meV_per_atom": 82, "magnetic_order": "none"}, "notes_on_the_results": {"notes": ["The free electrons' plasma energy is 3.21 eV (3.7 along a, 2.6 along b and 3.2 along c). The plasmon is given for light polarised along a, where the crystal conducts best. That polarisation's ε₁ first rises through zero at 1.08 eV, but with an ε₂ of 18 that is too damped to count as a plasmon. The lowest zero that is sharp, or has little loss, is the plasmon at 13.61 eV.", "For light polarised along a, the ε₂ of the transitions between bands is already over 1 at 0.3 eV, the lowest energy that is looked at, so no onset is given. A clear window, in which it stays under 1 just above the plasmon, is looked for only where the plasmon lies under 5 eV.", "At 633 nm, depending on the polarisation, it reflects 47% along a, 50% along b and 56% along c, a contrast of 9 points.", "The absorption of a small sphere of it in water has no strong, clear peak between 0.5 and 5 eV, but rises to 61 μm² per μm³ by 5 eV. The sphere's plasmon needs ε₁ near −3.5 and a small ε₂.", "From 2.03 eV to 3.75 eV, ε₁ is negative for one polarisation and positive for another, and that is the widest of several such stretches. But to count as hyperbolic it has to be larger in size than ε₂ in both, and no such range is 0.05 eV wide. Within that stretch it comes nearest at 2.76 eV, where ε is 4.2 + 9.9i along a, 0.81 + 13i along b and −3.4 + 15i along c."]}, "run_times": {"this_property": ["r²SCAN single point with independent-particle optics (10 atoms, 300 k-points, 75-point k-mesh for the optics, 174 bands, k·p interpolation between the k-points): 2.2 min on 4 vCPUs (Intel Xeon)."]}}